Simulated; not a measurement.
{"formula": "Sc4NiGa", "space_group": "P2_1/m", "property": "magnetic ground state among collinear orders", "method": {"name": "r²SCAN", "program": "dft", "known_error": "On metals of V to Ni other than oxides and halides in our tests, it told rightly whether a magnet has a net moment or is an antiferromagnet in 82 of 96, made strong magnets' net moments 14% too large on average, and gave moments to 13 of 22 that have no magnetic order. Its competing phases and elements may have used any of our builds. Put on one zero, their energies agreed within 0.13 meV per atom in nine of ten, but about one magnetic run in fifty ended in another state."}, "values": {"magnetic_order": "none", "kind_of_order_is_decided_in_this_method": true, "net_moment_μB_per_formula_unit": 0.0}, "structure": {"cell": {"a": 4.75, "b": 6.331, "c": 7.895, "beta": 97.13}, "sites": [["Sc", "2e", 0.1716, 0.25, 0.0652], ["Sc", "2e", 0.7739, 0.25, 0.6069], ["Sc", "4f", 0.3125, 0.5077, 0.76], ["Ni", "2e", 0.6813, 0.25, 0.9296], ["Ga", "2e", 0.2336, 0.25, 0.4195]], "relaxed_in": "r²SCAN", "starting_structure": "a calculated one from the Alexandria database"}, "ground_state": {"method": "r²SCAN", "program": "dft", "energy_above_hull_meV_per_atom": 77}, "notes_on_the_results": {"notes": ["No lower state came from starting with parallel or opposed spins."]}}